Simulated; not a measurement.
{"material": "amorphous SiO₂/largely crystalline HfO₂ with an oxide layer of 75% Y and 25% Ge", "family": "dipole layers between amorphous silica and largely crystalline hafnia", "design": {"dopant": "Y", "codopant": "Ge", "share": 25}, "added_cations_1e14_per_cm2": {"Ge": 1.81, "Y": 5.44}, "method": "Learned potentials made this structure. NEP89 quenched the two films, and PET-MAD relaxed them, and then, with every mass set to 25 u, melted the middle of the stack at 5000 K, held it at 3200 K for 4.5 ps, cooled it to 1400 K in 9 ps and then to 100 K, and relaxed it. r²SCAN in our DFT code at 500 eV (PAW, Γ point, dipole correction) then relaxed it for up to 12 steps, towards 0.12 eV/Å. Atoms tagged 0 stayed where the potentials put them, and those tagged 2 moved as one body. The undoped stacks' and crystalline oxides' values were calculated beforehand in our DFT code, with the same PAW files. A threshold shift is the vacuum step of a blank, which is the same stack with a layer of HfO₂, less this stack's.", "check_against_measurements": {"summary": "This method missed its check against measured shifts twice. At first, against the stack with no layer, only three of La, Al, Y, Mg and Sc had the right sign, where four were asked. The blank was brought in after that, and Ti, Ta, Sr and three lanthanides were tried, the last with Y standing in for them in the melt. Differences between layers were then 0.32 V off (root mean square), where 0.25 was allowed and predicting no change gives 0.44. Against the blank, ten of the 11 shifts were too negative, and two of the three measured as positive weren't reproduced. The most negative shift was about twice the largest reported for it, and for the four new elements with negative measured shifts, differences were no better than predicting none. So the check supports a large change's direction, and not its size. Most measured doses are unknown, and two values are inferred from abstracts. The other elements, and the gap, thickness and energy, are unchecked.", "properties": {"threshold shift": {"bar": "missed, with differences between layers 0.32 V off, where 0.25 was allowed and predicting no change gives 0.44, and two of three measured positive shifts not reproduced", "least_change_taken_as_resolved": "0.75 V"}}}, "limits": "There is no silicon channel, gate metal or fixed charge, and the layer was put at the interface by hand. The potentials have no explicit long-range electrostatics. PET-MAD's energies favour large dipoles more than r²SCAN's do, so it probably exaggerates differences between layers. The slab's free faces can set its gap. The melt's height is fixed by an assumed volume for each oxide, which the added thickness mostly repeats.", "zero_of_the_shifts": "The blank only adds HfO₂ to HfO₂, which should shift nothing, yet its vacuum step lies 0.26 ± 0.05 V from that of the stack with no layer, for an unknown cause. So the zero of these shifts is unsure by about that much, and those from the blank were mostly more negative than the measured ones.", "cells": 128, "threshold_shift_V": {"mean": -0.322, "standard_error": 0.075}, "added_thickness_angstrom": {"mean": 2.603, "standard_error": 0.025}, "slab_gap_r2SCAN_plus_HSE06_opening_eV": {"mean": 4.925, "standard_error": 0.055}, "energy_per_cation_from_crystalline_oxide_eV": {"mean": -0.008, "standard_error": 0.031}, "single_cells_shifts_V": [0.0, 0.59, -0.91, 1.23, 0.19, 0.38, 0.03, -1.13, 0.69, -0.7, -0.56, -0.32, -2.61, 0.09, -0.97, -0.79, -0.95, 0.45, 0.84, 1.33, -2.33, 0.07, 0.82, 0.15, 0.56, -0.22, -0.09, -0.09, -0.79, -0.19, -1.11, -1.24, -0.53, 0.78, 1.29, -0.52, -1.04, -0.12, -0.33, 0.39, -0.63, -1.35, -0.83, -1.32, 0.22, -1.33, 0.16, 1.04, -1.31, -0.2, -1.42, -1.33, -0.73, -0.37, -1.03, 0.5, -1.57, 0.01, -0.03, 1.49, -0.1, -0.87, -0.14, -0.45, -1.53, -0.11, -0.89, -0.84, 0.05, -0.73, 0.17, 1.12, 0.92, 0.2, 0.04, -0.96, -0.2, -1.36, -1.36, -0.89, -0.41, -1.95, 0.76, -1.09, 0.24, -0.91, 0.38, -0.78, -0.7, -0.7, -0.25, -0.65, -1.03, -0.38, 1.82, -0.06, -1.07, -0.86, -1.19, -1.63, -0.35, 0.09, 1.08, -0.2, -1.15, -0.45, -0.12, -0.28, 0.25, -0.89, 1.59, -0.59, -1.09, 0.96, 0.91, -0.03, 0.46, 0.14, -2.01, 0.36, -0.89, 0.41, 0.74, -0.39, -0.64, -0.56, -0.28, -2.23], "report": "Means over 128 cells, each ± its standard error. Learned potentials melted, quenched and relaxed them, and r²SCAN relaxed their middles further.\nThreshold shift from the blank: −0.32 ± 0.08 V. Single cells scatter by 0.85 V, with quartiles of −0.89, −0.33 and +0.19 V.\nThat is a dipole of −0.12 ± 0.03 D for each added cation, counted positive where the hafnia's side is positive.\nFrom the stack with no layer, the shift would be −0.06 ± 0.08 V. The check against measurements didn't settle which zero is better.\nFormal ionic charges on the same atoms, with no electronic screening, would give −0.53 ± 0.29 V from the blank.\nIn 4 of the cells, HSE06 at fixed atoms moves the shift by +0.02 ± 0.04 V. That isn't included.\nNo measured shift was compared for Ge.\nMeasured with Y alone, in other stacks: −0.14 V for 0.1 nm of its oxide, and −0.22 V for 0.7 nm (Zheng et al., IEEE Transactions on Electron Devices, 2022).\nGe: effective coordination number 4.1, with Ge–O bonds of 1.77 Å. Of its oxygens, 29% also bind Si and 51% Hf. Its depths have a standard deviation of 1.9 Å.\nY: effective coordination number 5.2, with Y–O bonds of 2.26 Å. Of its oxygens, 42% also bind Si and 59% Hf. Its depths have a standard deviation of 1.9 Å.\nAgainst the stack with no layer, Si–O–Si bridges change by −2.3 ± 0.2 a cell, and oxygens on just one Si by +4.6 ± 0.3. Against the blank, whose HfO₂ itself opens about two bridges, they change by −0.2 ± 0.2 and +0.5 ± 0.4.\nThickness added to the stack with no layer: +2.60 ± 0.03 Å. The melt was held 2.68 Å taller, by an assumed 36.9 Å³ for each added cation with its oxygen, so this thickness mostly repeats an input.\nGap of the whole slab: 4.92 ± 0.05 eV, against 5.09 in the blank. It is r²SCAN's mean of 3.89 eV, plus the 1.03 eV that HSE06 adds in 4 of the cells.\nIn r²SCAN the highest filled state lies 95% on O, with 33% in the two unmelted outer layers. In r²SCAN the lowest empty state lies 49% on O, 37% on Hf, 5% on Ge, with 48% in the two unmelted outer layers. A state's shares are as our DFT code divides it among the atoms, and another division would give other shares.\nEnergy to take in a cation from GeO₂ (space group 136, relaxed in r²SCAN in VASP) and Y₂O₃ (space group 206, relaxed in r²SCAN in VASP): −0.01 ± 0.03 eV. It includes what the fast quench leaves in the glass.\nr²SCAN's root mean square force on the melted atoms was 0.19 eV/Å before it relaxed them. The largest force left in a cell has a median of 0.11 eV/Å, and is at most 1.65.", "run_times": ["melt and quench of 2 cells with the learned potential PET-MAD, 64 runs (165 atoms): 2,286 to 6,324 s each on 4 vCPUs (AMD EPYC, Intel Xeon).", "r²SCAN relaxation in our DFT code, 128 runs (165 atoms): 93 to 1,275 s each on 16 vCPUs (AMD EPYC, Intel Xeon).", "HSE06 single point in our DFT code, 4 runs (165 atoms): 415 to 929 s each on 16 vCPUs (AMD EPYC, Intel Xeon)."]}